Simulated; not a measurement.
{"property": "adsorption energy", "adsorbate": "NH3", "adsorbate_name": "ammonia", "adsorbate_formula": "H3N", "surface": "α-quartz SiO₂(10-10) with 7.6 vicinal silanols per nm²", "series": ["Adsorption of the hydrides of C, N, O and F on α-quartz SiO₂(10-10) with 7.6 vicinal silanols per nm², changing the element", "Adsorption of NHx on α-quartz SiO₂(10-10) with 7.6 vicinal silanols per nm², changing the number of H", "Adsorption of NH3 on hydroxylated SiO₂, changing its form and face"], "definition": "The energy of the slab with one adsorbate, less those of the relaxed clean slab and the free adsorbate, so that a negative one means binding. It has no zero-point, thermal or spin–orbit term.", "method": "Plane-wave PAW DFT, with a dipole correction and Gaussian smearing of 0.01 eV, extrapolated to none. r²SCAN+rVV10 relaxed the slabs at a cutoff of 570 eV with the Γ point. rev-vdW-DF2, RPBE-D3, HSE06-D3 and ωB97M-V are self-consistent single points on those structures, at 510 eV (570 for ωB97M-V). D3 is the dftd3 library's, with zero damping for RPBE and Becke–Johnson damping for HSE06. The free adsorbate is in a box, at Γ. The DFT code's cutoffs are the middle of a smooth edge, and its single points have its search for lower electronic states. The slab's runs have no spin, and that with the adsorbate was tested for a magnetic state.", "slab": "The slab was cut from the bulk crystal, with six planes of Si. Its lowest layers are held at the bulk's places, and their cut bonds are capped with OH. Its top was annealed with the learned potential PET-MAD-S 1.6, and r²SCAN+rVV10 then chose among several forms. Its cell has 30 Si, 70 O and 20 H, and one adsorbate on one side, which is 0.76 per nm².", "search": "The learned potential PET-MAD with D3 proposed poses from 80 starts and 48 further moves. DFT took a few steps in 10 trials, and went on to relax 4. The search was for the whole molecule, and didn't look for its reactions, whose products may lie much lower. Starts were put in contact, so a barrier may lie between the gas and a structure here.", "known_errors": "Against 14 measured energies of small molecules on hydroxylated silica, r²SCAN+rVV10 failed our check. It missed them by 0.51 eV on average (95% of their mean), mostly binding too strongly, and changes between like cases by 0.30 eV (326%). The other methods' errors in the energies were 83% in rev-vdW-DF2, 78% in RPBE-D3, 101% in HSE06-D3 and 93% in ωB97M-V. All but one of those cases set a powder against the best site of a small patch of glass, which has deep hollows and strained Si. They leave out additions across a Si–O bond, by a rule made after the first results. On quartz, the one crystal, r²SCAN+rVV10's error was 5%. In 76 adsorptions of molecules on silicon and, less often, its oxide and nitride, mostly weak ones, the mean differences from our values corrected to CCSD(T) were 8% (0.05 eV) for r²SCAN+rVV10, 10% for rev-vdW-DF2, 12% for ωB97M-V, 15% for RPBE-D3 and 17% for HSE06-D3. In 70 random cases, two searches that were at least as thorough as this one differed by over 0.05 eV in five (by up to 1.2 eV, or about 50%), and in a sixth only one of them found a minimum with the molecule whole. So a lower structure is missed in a few per cent or more. In 25 cases, 1.3 to 2 times the area moved the energy by 0.02 eV on average (1%), and 0.19 at most. In 27 cases on nine crystalline faces, a slab half as thick again moved it by 0.01 eV on average (1%) and 0.08 at most, but on rutile TiO₂(110) the thickness moved it by up to 0.3 eV (12%).", "adsorption_energy_eV": {"r²SCAN+rVV10": -0.75, "rev-vdW-DF2": -0.72, "RPBE-D3": -0.66, "HSE06-D3": -0.73, "ωB97M-V": -0.65}, "agreement": "The 5 functionals agree on the sign. They span 0.10 eV, or 13% of r²SCAN+rVV10's value.", "log10_of_the_desorption_rate_per_s": {"about": "Only an estimate, which takes the binding energy for the barrier. Its prefactor of 1e15 per second is assumed, and could be off by two or three powers of ten. Each 0.1 eV of error in the energy is about another, and r²SCAN+rVV10 mostly binds too strongly, so the true rate is probably higher, and may lie outside the range. A reaction may come first.", "150 °C": {"r²SCAN+rVV10": 6, "range_over_the_functionals": [6, 7]}, "300 °C": {"r²SCAN+rVV10": 8, "range_over_the_functionals": [8, 9]}}, "in_r²SCAN+rVV10": {"geometry": {"about": "A bond here is a distance within 0.4 Å of the sum of two covalent radii, or 0.3 Å with H.", "binding": "No atom of it is within bonding distance of the surface. It donates 1 hydrogen bond and accepts 1 hydrogen bond.", "hydrogen_bonds_ang": [{"surface O–H···N": 1.54}, {"adsorbate N–H···O": 2.08}], "height_of_its_lowest_N_over_the_outermost_O_ang": 1.73, "its_most_changed_bonds_free_and_adsorbed_ang": {"N–H": [[1.013, 1.018], [1.013, 1.014], [1.013, 1.012]]}, "largest_move_in_the_slab_but_for_H_ang": {"O": 0.36}, "shortest_distance_to_its_periodic_images_ang": 10.0}, "parts_of_the_energy_eV": {"straining_the_slab": 0.34, "straining_the_adsorbate": 0.0, "joining_the_two_in_those_shapes": -1.09}, "rVV10's_term_within_the_whole_eV": -0.1, "bader_charges_e": {"net_on_the_adsorbate's_atoms": 0.1, "at_its_closest_bonds_before_and_after": {"surface H (which had bonds to 1 O)": [0.64, 0.64], "adsorbate N (which had bonds to 3 H)": [-1.05, -1.11], "adsorbate H (which had bonds to 1 N)": [0.35, 0.43], "surface O (which had bonds to 1 H and 1 Si)": [-1.49, -1.49]}}, "dipole_of_the_free_adsorbate_debye": 1.5, "shift_of_the_vacuum_level_on_adsorption_eV": -0.63, "vibrations": {"about": "Harmonic and unscaled. The slab is fixed. Modes against the surface are rough, and those under 100 cm⁻¹ aren't listed.", "free_per_cm": [3594, 3594, 3467, 1668, 1667, 1039], "adsorbed_per_cm": [3594, 3550, 3427, 1671, 1649, 1158, 566, 500, 271, 182, 139], "change_of_zero_point_energy_on_adsorption_eV": 0.11}, "structure": {"about": "In Å, from the slab's nearest atom, with z along the outward normal.", "cell_ang": [[11.121, 0.0, 0.0], [0.937, 11.766, 0.0], [0.0, 0.0, 26.0]], "adsorbate": ["N -0.87 0.61 1.11", "H -0.97 1.61 1.04", "H -1.78 0.19 0.93", "H -0.59 0.38 2.06"], "nearest_atoms_of_the_slab": ["H 0.00 0.00 0.00", "O -3.12 -0.56 -0.47", "H -3.51 0.34 -0.57", "O 0.53 -0.44 -0.79", "O -0.14 4.15 -0.44", "O 0.79 2.07 -1.59", "O -3.93 1.97 -0.81", "O -1.72 2.62 -2.06", "Si -0.25 3.28 -1.80", "Si -2.95 -1.42 -1.82", "H 1.14 -1.93 -0.52", "Si 1.01 0.51 -2.00", "O -1.93 -2.63 -1.50", "H -0.57 5.03 -0.44"]}}, "orbital_levels_from_the_vacuum_eV": {"about": "A thin slab's edges differ from a thick crystal's, and may be those of either face. An empty level within 1.2 eV of the vacuum is left out.", "r²SCAN+rVV10": {"clean_slab_over_the_whole_zone": {"highest_filled": -8.49, "lowest_empty": -2.05}, "free_adsorbate": {"highest_filled": -6.49}, "with_the_adsorbate_on_the_mesh": {"highest_filled": -7.62, "lowest_empty": -1.43, "shares_of_those_on_the_adsorbate": [0.55, 0.02]}}, "HSE06": {"clean_slab_over_the_whole_zone": {"highest_filled": -9.4, "lowest_empty": -1.85}, "free_adsorbate": {"highest_filled": -7.36}, "with_the_adsorbate_on_the_mesh": {"highest_filled": -8.44, "lowest_empty": -1.24, "shares_of_those_on_the_adsorbate": [0.58, 0.03]}}}, "runs_below": "They are those on the slab with its adsorbate, and any that ran out of memory. The references' had like inputs, and are left out with their warnings. The first steps were stopped after six on purpose, which the DFT code can call a failure.", "run_times": ["search for poses with the learned potential PET-MAD-S 1.6.0 and D3 (124 atoms): 1,404 s on 16 vCPUs (Intel Xeon).", "r²SCAN+rVV10 first steps from several poses in the DFT code, 3 runs (124 atoms): 105 to 193 s each on 8 vCPUs (AMD EPYC).", "r²SCAN+rVV10 relaxation, 4 runs (124 atoms): 22 to 156 s each on 8 vCPUs (AMD EPYC).", "r²SCAN+rVV10 forces at displaced structures, for vibrations, in the DFT code (124 atoms): 410 s on 8 vCPUs (AMD EPYC).", "r²SCAN+rVV10 single point (124 atoms): 112 s on 8 vCPUs (AMD EPYC).", "rev-vdW-DF2 and RPBE single points (124 atoms): 37 s on 8 vCPUs (AMD EPYC).", "HSE06 single point (124 atoms): 10 s on one H200.", "ωB97M-V single point (124 atoms): 14 s on one H200."]}